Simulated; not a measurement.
{"formula": "ZrRhPdAl", "space_group": "I-4m2", "property": "relaxed structure and formation energy", "method": {"name": "r²SCAN", "program": "dft", "known_error": "On alloys and other crystals with few anions or none in our tests, it missed measured formation enthalpies by 0.05 eV per atom and volumes by 1.5% on average. Its competing phases and elements may have used any of our builds. Put on one zero, their energies agreed within 0.13 meV per atom in nine of ten, but about one magnetic run in fifty ended in another state."}, "notes": ["The hull is built from a list of measured and predicted phases of these elements, in the same method. Most of those were relaxed by a learned potential and then loosely by DFT, which in a few left the potential's cell as it was.", "In our tests the cohesive energies of 22 transition metals missed by 0.4 eV per atom on average, and a compound carries its elements' errors in proportion.", "The states at the Fermi level are averaged over about 0.1 eV.", "The formation energy is relative to ω-Zr (lower in r²SCAN than its usual form), fcc Rh, fcc Pd (ferromagnetic in r²SCAN, unlike the real metal; the moments lower that metal by about 10 meV per Pd atom) and fcc Al.", "Our list of phases has no other structure of this formula, so none was compared."], "values": {"formation_energy_eV_per_atom": -0.891, "energy_above_hull_meV_per_atom": 58, "cohesive_energy_eV_per_atom": 5.6, "band_gap_eV": 0.0, "states_at_fermi_level_per_eV_per_atom": 0.23, "unenhanced_sommerfeld_coefficient_mJ_per_K2_per_mol_of_atoms": 0.55, "density_g_per_cm3": 8.51, "volume_Å3_per_atom": 15.98, "magnetic_order": "none", "dimensions_of_bonding": 3, "is_polar": false, "nearest_neighbours_Å": {"Rh–Al": 2.78, "Zr–Pd": 2.78, "Zr–Rh": 2.78}, "neighbours": {"Zr": "4 Rh at 2.78 Å, 4 Pd at 2.78 Å and 4 Al at 2.95 Å [cuboctahedron]", "Rh": "4 Zr at 2.78 Å, 4 Al at 2.78 Å and 4 Pd at 2.95 Å [cuboctahedron]", "Pd": "4 Zr at 2.78 Å, 4 Al at 2.78 Å and 4 Rh at 2.95 Å [cuboctahedron]", "Al": "4 Rh at 2.78 Å, 4 Pd at 2.78 Å and 4 Zr at 2.95 Å [cuboctahedron]"}, "lowest_mixture_of_other_formulas": [{"formula": "Pd2ZrAl", "space_group": "P6_3/mmc", "share_of_atoms": 0.5, "formation_energy_eV_per_atom": -0.855, "structure_is_from": "OQMD"}, {"formula": "Rh2ZrAl", "space_group": "I4/mmm", "share_of_atoms": 0.5, "formation_energy_eV_per_atom": -1.044, "structure_is_from": "OQMD"}], "energy_above_that_mixture_meV_per_atom": 58}, "structure": {"cell": {"a": 4.175, "c": 7.333}, "sites": [["Zr", "2a", 0, 0, 0], ["Rh", "2c", 0, 0.5, 0.25], ["Pd", "2d", 0, 0.5, 0.75], ["Al", "2b", 0, 0, 0.5]], "relaxed_in": "r²SCAN", "before_relaxation": {"source": "a calculated one from the Alexandria database", "space_group": "I-4m2", "cell": {"a": 4.188, "c": 7.435}, "sites": [["Zr", "2a", 0, 0, 0], ["Rh", "2c", 0, 0.5, 0.25], ["Pd", "2d", 0, 0.5, 0.75], ["Al", "2b", 0, 0, 0.5]]}}, "notes_on_the_results": {"notes": ["DFT reaches this structure both by itself and after a learned potential has taken the relaxation's first steps. No distortion of lower symmetry was looked for, except any that an order of spins or orbitals brings, so the crystal may be unstable against one.", "No lower state came from starting with parallel or opposed spins.", "It has no gap, as the valence and conduction bands overlap, by at least 0.68 eV."]}, "run_times": {"relaxation_and_ground_state": ["The learned potential PET-MAD, first guess at the structure, which DFT may not use (4 atoms): 13 s on 4 vCPUs (AMD EPYC).", "r²SCAN single point, 8 runs: from 5 s (4 atoms, 128 k-points, spin-polarised) to 19 s (8 atoms, 300 k-points, spin-polarised, light settings) on 4 vCPUs (AMD EPYC), summing to 73 s.", "r²SCAN single point (8 atoms, 300 k-points, spin-polarised, light settings): 9 s on 16 vCPUs (AMD EPYC).", "r²SCAN relaxation, 3 runs (4 atoms): from 6 s (245 k-points, 4 steps) to 12 s (600 k-points, 8 steps) on 4 vCPUs (AMD EPYC), summing to 25 s.", "r²SCAN relaxation (4 atoms, 3,456 k-points, 4 steps): 11 s on 16 vCPUs (AMD EPYC).", "r²SCAN single point with band energies, 3 runs (4 atoms, 800 k-points): from 9 s (bands at 9 k-points) to 32 s (bands at 301 k-points) on 4 vCPUs, summing to 50 s.", "r²SCAN single point with band energies (4 atoms, 800 k-points, bands at 917 k-points): 10 s on 16 vCPUs (AMD EPYC).", "Together these used 19 vCPU-minutes."]}}